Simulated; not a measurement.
{"step": "CH2CH2CH2C* → CHCH2CH2C* + H*", "face": "Ru(0001)", "about": "Part of a network of reactions for the thermal atomic layer deposition of Ru on itself. The slab was cut from the crystal at rev-vdW-DF2's lattice (a = 2.711, c = 4.276 Å), and is 6.4 Å thick, with its lowest 50% of atoms held. In rev-vdW-DF2's tests of this slab with Cl, CO and an adatom, a finer k-mesh than the energies' moved an energy of adsorption by up to 0.01 eV (0.5%), a wider cell (where the site was the same) by 0.01 eV (0.6%), and more held layers by 0.07 eV (3.3%), where the percentages are of those energies' mean size.", "method": "Plane-wave PAW DFT in our DFT code. rev-vdW-DF2 made the structures and vibrations, from starts that learned potentials proposed, and r²SCAN+rVV10, optB88-vdW and RPBE are single points on those structures. optB88-vdW is close kin to rev-vdW-DF2, so their agreement shows little, and RPBE has no dispersion, so it binds large fragments too weakly. A star marks what is adsorbed. Each fragment is alone in its cell on a clean face, where a film that grows is crowded and rough. Energies are electronic, with no zero-point energy unless they say so. The slab is Ru64, with its lowest 32 atoms held, in a cell of 1.02 nm² by 22.5 Å, with a dipole correction. Its k-mesh is 2×2 shifted for structures and 3×3 shifted for energies, which are extrapolated from a Gaussian smearing of 0.2 eV. Each energy had a search for lower electronic states. rev-vdW-DF2's also tested for a magnet, and the other methods have spin only where it found one. Wavenumbers are with the slab held still, so by the reduced mass the stretch of a bond to one of its atoms is too low, by up to about half where that atom is much the lighter. Reactants and products are each at their lowest found, and apart, from runs that aren't among those timed here. Atoms count as bonded within 1.22 times the sum of their covalent radii plus 0.1 Å, and hollows of different stacking aren't told apart.", "search": "The learned potential PET-MAD began 18 scans and 40 guesses with the bonds half made, and refined the lowest, which it also tried at 24 other places. Another learned potential climbed from 32 copies of the lowest tops. DFT tried 3 of the lowest paths, and a lower one may exist. Moves between sites and conformers are taken to be faster than the step. One calculator jumped between all these structures, which is the likely cause of any warning on its trajectory's energy.", "known_errors": ["Against 15 barriers of small molecules on Ru, Rh, Ir and NiAl, derived from measurements (three are those of functionals that match molecular beams, one of them RPBE), the mean absolute error was 0.41 eV (46% of the mean size) in rev-vdW-DF2, 0.50 (55%) in r²SCAN+rVV10, 0.35 (39%) in optB88-vdW and 0.16 (18%) in RPBE. On average rev-vdW-DF2 put the 7 from the gas 0.56 eV (77%) too low, the 5 splittings on the surface 0.29 eV (31%) too low and the 3 recombinations 0.28 eV (22%) too high. In rev-vdW-DF2, 29 differences between them of over 0.2 eV (0.87 on average) were 58% off, and 86% had the right sign. So rev-vdW-DF2 missed our pass mark (0.2 eV and 25%, with differences under 50% off and 85% right in sign). RPBE met it. Trends between faces are barely tested. No measured case had a halogen, a precursor or a large ligand, or was on Mo or a silicide.", "A random 162 steps were searched again on PET-MAD alone, about three times as hard and from another seed. In rev-vdW-DF2 its top was over 0.1 eV lower (about 14% of a typical barrier) in 24, and that much higher in 11. Only 10 of the lower ones were converged saddles that lead to the products, and those were at most 0.5 eV lower.", "As a test of the program alone, VASP made r²SCAN+rVV10 single points on the same structures for 1099 steps of smaller fragments without spin. Its barriers differed from our DFT code's by a mean 0.004 eV (0.6% of their mean size), and by at most 0.03."], "outcome": "The top is a saddle that was converged on DFT's forces, with a negative curvature along its mode. DFT relaxations from its two sides gave the structures before and after it. Those could stop at 0.05 eV/Å, so either may be a shelf and no true minimum.", "top_above_the_reactants_eV": {"rev-vdW-DF2": 0.36, "r²SCAN+rVV10": 0.37, "optB88-vdW": 0.46, "RPBE": 0.44, "range": "0.10 eV, 25% of their mean size (0.10 eV without RPBE)"}, "reaction_energy_eV": {"rev-vdW-DF2": -0.23, "r²SCAN+rVV10": -0.24, "optB88-vdW": -0.12, "RPBE": -0.16, "range": "0.12 eV, 64% of their mean size (0.12 eV without RPBE)", "signs": "agree"}, "rates": {"about": "By transition-state theory, at kT/h over the highest in free energy of the top and the two sides, with no tunnelling, diffusion or count of equivalent paths. Where two fragments meet, a constant is per site, and is to be multiplied by both coverages. The adsorbate's atoms vibrate harmonically on a rigid slab, with imaginary modes and those under 50 cm⁻¹ raised to that, which understates the entropy of what is loosely bound.", "°C": [200, 300, 400], "forward": {"rev-vdW-DF2_zero_point_change_to_the_top_eV": -0.15, "rev-vdW-DF2_prefactor_over_the_top_at_300_°C_per_s": "6.7e+12", "log10_rate_constant_per_s": {"rev-vdW-DF2": [10.5, 11.0, 11.3], "r²SCAN+rVV10": [10.4, 10.9, 11.3], "optB88-vdW": [9.5, 10.1, 10.6], "RPBE": [9.7, 10.3, 10.8], "range": [1.0, 0.9, 0.7], "range_without_RPBE": [1.0, 0.9, 0.7]}}, "backward": {"rev-vdW-DF2_zero_point_change_to_the_top_eV": 0.01, "rev-vdW-DF2_prefactor_over_the_top_at_300_°C_per_s": "5.6e+12", "log10_rate_constant_per_s": {"rev-vdW-DF2": [6.3, 7.4, 8.3], "r²SCAN+rVV10": [6.1, 7.3, 8.1], "optB88-vdW": [6.4, 7.5, 8.3], "RPBE": [6.2, 7.4, 8.2], "range": [0.3, 0.2, 0.2], "range_without_RPBE": [0.3, 0.2, 0.2]}}}, "in_rev-vdW-DF2": {"apart": {"CH2CH2CH2C*": "C to 3 Ru; C to 2 Ru; H to 1 Ru", "CHCH2CH2C*": "C to 3 Ru (×2); H to 1 Ru", "H*": "H to 3 Ru"}, "along_the_path": {"before": {"eV_against_the_top_on_the_structures_mesh": -0.27, "parting_C8–H10_Å": 1.16, "bonded": "C to 3 Ru (×2); H to 1 Ru"}, "top": {"eV_against_the_top_on_the_structures_mesh": 0.0, "parting_C8–H10_Å": 1.58, "bonded": "C to 3 Ru (×2); H to 1 Ru (×2)"}, "after": {"eV_against_the_top_on_the_structures_mesh": -0.58, "parting_C8–H10_Å": 3.09, "bonded": "C to 3 Ru (×2); H to 1 Ru; H to 3 Ru"}}, "at_the_top": {"bonds_to_the_slab_Å": {"C1–Ru(s)": [2.0, 2.03, 2.04], "C8–Ru(s)": [2.12, 2.15, 2.28], "H9–Ru(s)": [1.92], "H10–Ru(s)": [1.66]}, "own_bonds_Å": {"C1–C2": 1.51, "C2–C5": 1.54, "C5–C8": 1.54, "C8–H9": 1.18}, "bader_charge_e": -0.74, "bader_charges_e": {"C1": -0.51, "C2": 0.04, "C5": 0.07, "C8": -0.36}, "work_function_eV": {"clean": 5.3, "with_it": 4.58}, "d_band_centre_of_the_bonded_atoms_when_clean_eV": -1.46, "largest_move_of_a_slab_atom_Å": 0.12, "wavenumbers_cm-1": "775i 131 172 214 325 362 374 439 452 525 636 780 838 880 946 990 1051 1110 1145 1235 1259 1353 1395 1411 1868 2192 2897 2912 2945 2963", "structure_Å": "C1 0.00 0.00 1.26; C2 -0.40 0.19 2.70; H3 -1.24 -0.48 2.95; H4 0.43 -0.09 3.38; C5 -0.81 1.66 2.90; H6 0.08 2.26 3.17; H7 -1.53 1.76 3.73; C8 -1.34 2.26 1.59; H9 -1.56 3.38 1.87; H10 -2.83 1.72 1.75; Ru(s) -1.42 -0.83 0.06; Ru(s) 1.42 -0.80 0.09; Ru(s) -0.01 1.64 0.07; Ru(s) -2.73 1.59 0.09; Ru(s) -1.33 3.93 0.04"}}, "run_times": ["a search for a fragment's poses with the learned potential PET-MAD (74 atoms): 456 s on 16 vCPUs (AMD EPYC).", "a search for a step's saddles with the learned potential PET-MAD (74 atoms): 323 s on 16 vCPUs (Intel Xeon).", "rev-vdW-DF2 search for a saddle and its ends in our DFT code, with the learned potential PET-MAD choosing the steps (74 atoms): 1,105 s on 16 vCPUs (Intel Xeon).", "rev-vdW-DF2 relaxation of a slab in our DFT code (64 atoms): 29 s on 16 vCPUs (AMD EPYC).", "rev-vdW-DF2 single point on a slab in our DFT code, with a search for lower electronic states, 3 runs (64 to 74 atoms): 16 to 310 s each on 16 vCPUs (AMD EPYC).", "r²SCAN+rVV10 single point on a slab in our DFT code, with a search for lower electronic states, 2 runs (64 to 74 atoms): 130 to 234 s each on 16 vCPUs (AMD EPYC, Intel Xeon).", "optB88-vdW single point on a slab in our DFT code, with a search for lower electronic states, 2 runs (64 to 74 atoms): 32 to 46 s each on 16 vCPUs (AMD EPYC, Intel Xeon).", "RPBE single point on a slab in our DFT code, with a search for lower electronic states, 2 runs (64 to 74 atoms): 24 to 71 s each on 16 vCPUs (AMD EPYC, Intel Xeon).", "searches for saddles and their ends with a learned potential, and not DFT (74 atoms): 11 s on one shared H100.", "rev-vdW-DF2 force constants of an adsorbate by finite differences in our DFT code, 2 runs (74 atoms): 350 to 418 s each on 16 vCPUs (AMD EPYC)."]}